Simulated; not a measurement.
{"formula": "YPd5Au2", "space_group": "I4/mmm", "property": "Bader charges", "method": {"name": "r²SCAN, with Bader's analysis of the density", "program": "our DFT code", "known_error": "In our tests on over 100 crystals, our DFT code's and VASP's mean charges of an element differed by 0.01 e in the median, and by about 0.3 e at most, in perchlorates, where our DFT code's match a calculation with all the electrons."}, "notes": ["Sites are numbered by element in the order of the structure's list, and are given only where an element's atoms differ by 0.05 e or more.", "A Bader charge is not an oxidation state: in a salt it's usually smaller, and in an alloy it also counts how the atoms share the space.", "Our own script averages the atoms' charges, and gives any maximum of the density on a bond between two like atoms of a non-metal or metalloid to those atoms.", "Electrons between the atoms, as in an electride, count as an atom's unless the density has a maximum there.", "The values leave out spin–orbit coupling."], "caution": "The crystal's structure or ground state is in some doubt; see the notes after the results.", "structure": {"cell": {"a": 4.101, "c": 15.896}, "sites": [["Y", "2a", 0, 0, 0], ["Pd", "2b", 0, 0, 0.5], ["Pd", "8g", 0, 0.5, 0.1269], ["Au", "4e", 0, 0, 0.2517]], "relaxed_in": "r²SCAN", "starting_structure": "a calculated one from the Alexandria database"}, "values": {"mean_charges_e": {"Y": 1.74, "Pd": -0.31, "Au": -0.1}, "charges_of_unlike_sites_e": {"Pd1": -0.51, "Pd2": -0.26}, "mean_basin_volumes_Å3": {"Y": 13.0, "Pd": 17.1, "Au": 17.6}}, "ground_state": {"method": "r²SCAN", "program": "our DFT code", "energy_above_hull_meV_per_atom": 17, "magnetic_order": "none"}, "notes_on_the_results": {"notes": ["The remaining notes are on the crystal's structure and ground state.", "Another structure of this formula, one from Alexandria in space group Pbam, lies 10 meV per atom below the crystal."]}, "run_times": {"this_property": ["Our DFT code, r²SCAN single point with Bader charges (8 atoms, 800 k-points): 32 s on 4 vCPUs (Intel Xeon)."]}}